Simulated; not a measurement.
{"formula": "Ga2Te5", "space_group": "Cc", "property": "Pockels effect", "method": {"name": "r²SCAN perturbation theory for χ⁽²⁾, the Raman tensors and the Born charges, and r²SCAN+rVV10 finite displacements for the vibrations at Γ, in a clamped cell at 0 K and at low optical frequency", "program": "The DFT code, with our own scripts for combining those by Veithen, Gonze and Ghosez's formula", "known_error": "In our tests on three crystals whose gaps in r²SCAN are under 1.5 eV, CdSe's r was 0.9 times the measured one, GaAs's 1.4 times, and CuCl's had the wrong sign."}, "notes": ["r is in Voigt's notation, with x, y and z along a, b and c. Symmetry gives the entries that aren't listed, and all change sign in the inverted crystal.", "Each largest value is over all polarisations of the light and directions of the field. The field's sense, which isn't given, is the one that makes r positive, and its parts' signs follow that.", "A field E changes the refractive index n by −n³rE/2.", "The electrons' and the ions' parts are given for the six largest entries only.", "The values leave out spin–orbit coupling.", "The remaining notes are on the crystal's structure and ground state.", "Without spin–orbit coupling, a narrow gap in r²SCAN+rVV10 of a compound of Sb, Te, Hg or Tl can be too wide as well as too narrow."], "caution": "The crystal's structure or ground state is in some doubt; see the notes after the results.", "values": {"largest_r_pm_per_V": 11.4, "largest_n3r_pm_per_V": 439, "largest_n3r_over_the_permittivity_along_the_field_pm_per_V": 34.0, "of_the_largest_r": {"light_polarised": "along c", "field": "at θ = 3° from z and φ = 180° from x", "electrons_part_pm_per_V": 9.79, "ions_part_pm_per_V": 1.62, "clamped_permittivity_along_the_field": 13.1, "vibrations_that_give_most": [{"frequency_cm-1": 116, "part_pm_per_V": 1.56, "kinetic_energy": "98% on Te"}, {"frequency_cm-1": 21, "part_pm_per_V": 0.44, "kinetic_energy": "80% on Te and 20% on Ga"}]}, "r_pm_per_V": {"r33": -11.4, "r13": -2.73, "r51": -1.82, "r11": 1.4, "r31": 0.56, "r42": -0.54, "r23": -0.13, "r21": 0.05, "r53": 0.04, "r62": 0.02}, "electrons_parts_pm_per_V": {"r33": -9.8, "r13": -2.51, "r51": -3.9, "r11": 0.15, "r31": 0.04, "r42": -0.03}, "ions_parts_pm_per_V": {"r33": -1.6, "r13": -0.22, "r51": 2.08, "r11": 1.25, "r31": 0.52, "r42": -0.51}, "refractive_indices_for_light_polarised": {"along b": 3.16, "along c": 3.374, "along a": 4.21}}, "structure": {"cell": {"a": 4.163, "b": 16.073, "c": 13.542, "beta": 90.15}, "sites": [["Ga", "4a", 0, 0.0042, 0], ["Ga", "4a", 0.0011, 0.3869, 0.6572], ["Te", "4a", 0.0011, 0.3083, 0.0809], ["Te", "4a", 0.001, 0.2391, 0.731], ["Te", "4a", 0.0014, 0.0139, 0.1981], ["Te", "4a", 0.4987, 0.3558, 0.9294], ["Te", "4a", 0.4996, 0.1031, 0.9584]], "relaxed_in": "r²SCAN+rVV10", "starting_structure": "a calculated one from the Open Quantum Materials Database"}, "ground_state": {"method": "r²SCAN+rVV10", "program": "dft", "energy_above_hull_meV_per_atom": 8, "magnetic_order": "none"}, "notes_on_the_results": {"notes": ["The electrons' response keeps r²SCAN's own gap, which is about 1.0 eV on its k-mesh, though a mesh can miss the band edges. The cell is clamped, as above its acoustic resonances, so the part that a piezoelectric strain adds is left out.", "The product n³r is largest for about the same light and field as r.", "The ratio of n³r to the clamped permittivity along the field is largest for about the same light and field as r.", "The remaining notes are on the crystal's structure and ground state.", "The crystal's structure is within 0.1 Å of space group Cmc2_1.", "The crystal lies 8 meV per atom above another structure of this formula, one from the Materials Project in space group I4/m."]}, "run_times": {"this_property": ["r²SCAN DFPT Raman tensors and χ⁽²⁾ with their ground state (14 atoms, 24 k-points, 192-point k-mesh for the density and further k-points of its own for the field's response): 65 min on 16 vCPUs (Intel Xeon).", "r²SCAN+rVV10 finite-difference Γ-point phonons with their ground state (14 atoms, 81 k-points): 11 min on 16 vCPUs (Intel Xeon).", "r²SCAN DFPT permittivity and Born charges with their ground state (14 atoms, 81 k-points, 144-point k-mesh for the density and further k-points of its own for the field's response): 4.2 min on 16 vCPUs (AMD EPYC).", "Together these used 22 vCPU-hours."]}}